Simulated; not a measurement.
{"formula": "Sb3AsTe6", "space_group": "P2_1/m", "property": "refractive index and optical absorption", "method": {"name": "r²SCAN+rVV10 by independent particles, moved to HSE06's gap, without excitons, local fields, phonons or spin–orbit coupling", "program": "dft", "known_error": "In our tests on 54 crystals with direct gaps over 1.2 eV, it missed the refractive index measured below the gap by 3% on average, while Abbe numbers were about a quarter too high, and absorption near the edge was often only half the measured."}, "notes": ["Local fields would lower the index and the absorption most for light polarised perpendicular to its layers. In our tests on four layered semiconductors, that index less the one within the layers was 0.2 to 0.6 too high, so a large birefringence may be half the real one, and a small one many times too small or of the wrong sign. If p, d or f levels of Sb and Te form a band edge, spin–orbit coupling mixes them, which can brighten a weak or forbidden transition, though not one that parity forbids, and can shrink the spread between polarisations.", "Coordinates of k are in the reciprocal axes of the conventional cell.", "The remaining notes are on the crystal's structure and ground state.", "Without spin–orbit coupling, a narrow gap in r²SCAN+rVV10 of a compound of Sb, Te, Hg or Tl can be too wide as well as too narrow."], "caution": "Some of these results are doubtful; see the notes after them.", "values": {"refractive_index_at_long_wavelengths": 5.11, "electronic_permittivity": 26.2, "refractive_index_at_589_nm": 4.94, "refractive_index_at_589_nm_by_polarisation": {"along b": 4.48, "at 18° from a": 4.98, "at 41° from c": 5.51}, "birefringence_at_long_wavelengths": 1.047, "birefringence_at_589_nm": 1.033, "abbe_number": null, "onset_of_direct_absorption_at_1_per_μm_eV": 0.55, "onset_above_band_gap_eV": 0.19, "onset_of_direct_absorption_at_10_per_μm_eV": 1.06, "direct_absorption_at_589_nm_per_μm": 63, "efficiency_of_an_ideal_solar_cell_0.5_μm_thick_by_direct_absorption_percent": 7.3}, "structure": {"cell": {"a": 13.157, "b": 4.196, "c": 13.163, "beta": 112.34}, "sites": [["Sb", "2e", 0.0626, 0.25, 0.3101], ["Sb", "2e", 0.4157, 0.25, 0.8566], ["Sb", "2e", 0.6474, 0.25, 0.5666], ["As", "2e", 0.8007, 0.25, 0.0378], ["Te", "2e", 0.0518, 0.25, 0.9119], ["Te", "2e", 0.249, 0.25, 0.2529], ["Te", "2e", 0.399, 0.25, 0.0683], ["Te", "2e", 0.4418, 0.25, 0.6136], ["Te", "2e", 0.768, 0.25, 0.2225], ["Te", "2e", 0.8678, 0.25, 0.5258]], "relaxed_in": "r²SCAN+rVV10", "starting_structure": "a calculated one from the Alexandria database"}, "ground_state": {"method": "r²SCAN+rVV10", "program": "dft", "energy_above_hull_meV_per_atom": 42, "magnetic_order": "none"}, "notes_on_the_results": {"notes": ["Every transition is moved up by 0.21 eV, which makes the least direct gap 0.47 eV, as in HSE06. The band gap in HSE06 is 0.36 eV, and without phonons nothing is absorbed between the two.", "The transition across r²SCAN+rVV10's least direct gap, at a point near k = (0.06, 0, −0.32), is weak: its Kane energy 2|p|²/m is 0.52 eV, as a mean over polarisations. The first transition at that point whose mean Kane energy is 1 eV or more lies 0.62 eV higher.", "Some polarisation reaches 1 per μm at 0.48 eV, and at 0.62 eV all of them do, a spread of 0.15 eV. The first polarisation lies at 23° from c and the last along b, 90° apart.", "Up to 7 eV, the mean ε₂, smoothed, has a peak of 30 at 2.2 eV.", "Light of 589 nm lies above the direct gap, so the index there is the real part of a complex one, which we haven't tested and which can change fast with the wavelength. The mean index doesn't rise from 656 nm to 486, where it is 5.19 and 4.19, so it has no Abbe number.", "Sunlight (AM1.5G) offers 67.5 mA/cm² above the band gap of 0.36 eV, of which a film 500 nm thick on a mirror, with no reflection at its front, absorbs 64.9 by direct transitions. With only the radiative loss of a perfect absorber with that gap, a film's efficiency would be 7.3%.", "Spin–orbit coupling, which is left out, narrows the least direct gap by 0.10 eV, and may move the onsets by as much.", "The onsets share the error of HSE06's gap. In our tests on 27 semiconductors to which it gave under 1 eV, HSE06 missed the measured gap by 0.2 eV on average.", "The remaining notes are on the crystal's structure and ground state.", "The ground state's band edges weren't searched for again with spin–orbit coupling, so its gap with that may be too wide."]}, "run_times": {"this_property": ["HSE06 single point with band energies, 3 runs (20 atoms, 18 k-points): from 56 s (bands at 6 k-points) to 67 s (bands at 11 k-points) on 32 vCPUs (AMD EPYC), summing to 3.2 min.", "r²SCAN+rVV10 single point with independent-particle optics, 2 runs (20 atoms, 56 k-points): 35 s (1 k-point for the optics, 27 empty bands) and 26 min (115 empty bands) on 16 vCPUs (AMD EPYC).", "Together these used 8.8 vCPU-hours."]}}